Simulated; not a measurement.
{"formula": "C14H8Cl5O3PS", "space_group": "P-1", "property": "effective masses", "method": {"name": "r²SCAN+rVV10 without spin–orbit coupling or phonons, as the bare bands' conductivity masses, averaged over each edge's carriers at 300 K", "program": "The DFT code and BoltzTraP2 26.3.1"}, "notes": ["A carrier's mass is the harmonic mean over directions.", "The distance to the next band is the least at one k-point, among the states within 0.1 eV of the edge.", "Values are capped at 50 mₑ. A heavier mass is only rough, and the interpolation's noise can make it far too light.", "Coordinates of k are in the reciprocal axes of the conventional cell.", "The remaining notes are on the crystal's structure and ground state.", "In a crystal of molecules, the gap in r²SCAN+rVV10 was typically 35 to 45% narrower than by G₀W₀ in our tests."], "values": {"electron_mass_mₑ": 4.0, "electron_masses_by_direction_mₑ": {"at 15° from [1−1−1]": 2.4, "at 17° from the normal to the bc plane": 5.3, "at 19° from [01−1]": 7.1}, "electron_density_of_states_mass_mₑ": 4.4, "effective_density_of_conduction_states_at_300_K_per_cm3": 2.3e+20, "conduction_bottom_at": "near k = (0.06, 0.12, −0.51)", "distance_to_the_next_conduction_band_eV": 0.05, "hole_mass_mₑ": 4.7, "hole_masses_by_direction_mₑ": {"at 15° from a": 2.1, "at 20° from the normal to the ac plane": 7.1, "at 4° from the normal to the ab plane": "over 50"}, "hole_density_of_states_mass_mₑ": 5.6, "effective_density_of_valence_states_at_300_K_per_cm3": 3.4e+20, "valence_top_at": "Γ", "distance_to_the_next_valence_band_eV": 0.0}, "structure": {"cell": {"a": 9.259, "b": 10.436, "c": 10.402, "alpha": 100.77, "beta": 100.2, "gamma": 113.4}, "sites": [["C", "2i", 0.0233, 0.412, 0.3581], ["C", "2i", 0.0574, 0.1945, 0.3255], ["C", "2i", 0.0748, 0.8749, 0.7908], ["C", "2i", 0.1076, 0.3365, 0.4007], ["C", "2i", 0.1088, 0.6559, 0.7584], ["C", "2i", 0.1263, 0.0292, 0.8692], ["C", "2i", 0.1572, 0.7974, 0.8343], ["C", "2i", 0.1882, 0.6988, 0.2063], ["C", "2i", 0.2331, 0.8014, 0.3303], ["C", "2i", 0.2635, 0.1451, 0.8293], ["C", "2i", 0.2574, 0.6025, 0.1957], ["C", "2i", 0.3433, 0.8094, 0.4443], ["C", "2i", 0.3694, 0.611, 0.3091], ["C", "2i", 0.4125, 0.713, 0.4334], ["H", "2i", 0.0621, 0.5242, 0.413], ["H", "2i", 0.0997, 0.6936, 0.1194], ["H", "2i", 0.1769, 0.0458, 0.9774], ["H", "2i", 0.2126, 0.387, 0.4899], ["H", "2i", 0.2245, 0.5217, 0.0998], ["H", "2i", 0.2589, 0.8482, 0.9259], ["H", "2i", 0.3749, 0.89, 0.5402], ["H", "2i", 0.4988, 0.7172, 0.5212], ["P", "2i", 0.1735, 0.0103, 0.2625], ["O", "2i", 0.0106, 0.9363, 0.1394], ["O", "2i", 0.1434, 0.1211, 0.3702], ["O", "2i", 0.1618, 0.8963, 0.3463], ["S", "2i", 0.3676, 0.0881, 0.205], ["Cl", "2i", 0.2021, 0.1413, 0.6571], ["Cl", "2i", 0.214, 0.5607, 0.8097], ["Cl", "2i", 0.3188, 0.3199, 0.9393], ["Cl", "2i", 0.4364, 0.1081, 0.8536], ["Cl", "2i", 0.4543, 0.4896, 0.2963]], "relaxed_in": "r²SCAN+rVV10", "starting_structure": "a measured one from the Crystallography Open Database"}, "ground_state": {"method": "r²SCAN+rVV10", "program": "dft", "energy_above_hull_meV_per_atom": 263, "magnetic_order": "none"}, "notes_on_the_results": {"notes": ["Holes, whose edge lies at Γ: 2.08 mₑ at 15° from a, 7.08 at 20° from the normal to the ac plane and 80 at 4° from the normal to the ab plane, with a harmonic mean of 4.73. Their density-of-states mass, with all bands and valleys, is 5.63 mₑ. At the edge's own wavevector, the next band lies 0.04 eV lower. Among the states within 0.1 eV of the edge, that vertical distance falls to zero.", "The remaining notes are on the crystal's structure and ground state.", "Its volume ends 6% smaller than in the measured structure from which it began. The calculation leaves out thermal and zero-point expansion."], "on_the_method": {"known_error": "We have no test on crystals of molecules or on bands as narrow as its electrons' and holes', whose masses depend strongly on the functional, and whose real carriers often hop as small polarons."}}, "run_times": {"this_property": ["r²SCAN+rVV10 single point with band energies, 6 runs (64 atoms, 12 k-points): from 8 s (bands at 1 k-point) to 3.5 min (bands at 320 k-points) on 16 vCPUs, summing to 6.9 min.", "BoltzTraP2, band interpolation and Boltzmann transport (64 atoms, 7 bands, 404 irreducible k-points): 5 s on 4 vCPUs (AMD EPYC).", "Together these used 1.8 vCPU-hours."]}}